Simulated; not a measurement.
{"formula": "C8H8N4O2S", "space_group": "Cc", "property": "orbital make-up of the electronic states", "method": {"name": "r²SCAN+rVV10, with Löwdin's projections of the states", "program": "our DFT code", "known_error": "In our tests on 61 crystals, our DFT code and VASP agreed within 0.05 eV on a centre and 1 point on a share nine times in ten, but another choice of orbitals often changes a share by 10 to 60% of itself, and typically moves a centre by 0.1 eV, or by 0.3 for an early metal's d and 0.7 for a metal's p."}, "notes": ["Our DFT code projects the states on free atoms' orbitals, made orthogonal by Löwdin's method, and our own script averages over energy, so counts and shares are approximate.", "A shell's centre is the mean energy of the middle 80% of its filled states, over all its element's atoms, and its marks are the means around their 10% and 90% points. Its count includes its share of the bonds, so a formally empty shell has one too.", "Energies are from the valence-band top, and states are counted down to −12 eV. A shell may have gaps between its marks, so its centre is a mean and needn't be a level. Weight in a distant band can pull a mark far out, and the centre too.", "The shares of the highest filled and the lowest empty state are means over any states that are degenerate with them. Those within 0.3 eV can differ, since a flatter band nearby can outweigh that state.", "The rest of the states lies in shells that aren't named, such as most elements' outer s, or in no orbital, as between the atoms.", "The remaining notes are on the crystal's structure and ground state.", "In a crystal of molecules, the gap in r²SCAN+rVV10 was typically 35 to 45% narrower than by G₀W₀ in our tests."], "caution": "Some of these results are doubtful; see the notes after them.", "structure": {"cell": {"a": 22.81, "b": 4.97, "c": 8.725, "beta": 111.26}, "sites": [["C", "4a", 0, 0.0343, 0], ["C", "4a", 0.0067, 0.4228, 0.176], ["C", "4a", 0.061, 0.0835, 1.0081], ["C", "4a", 0.0679, 0.4667, 0.1843], ["C", "4a", 0.0948, 0.299, 0.0999], ["C", "4a", 0.2819, 0.2059, 0.4208], ["C", "4a", 0.3424, 0.2138, 0.3954], ["C", "4a", 0.4735, 0.294, 0.5833], ["H", "4a", 0.0826, 0.0491, 0.4451], ["H", "4a", 0.0948, 0.3685, 0.7576], ["H", "4a", 0.1422, 0.3368, 0.105], ["H", "4a", 0.2613, 0.2199, 0.942], ["H", "4a", 0.3414, 0.3409, 0.2926], ["H", "4a", 0.3595, 0.0136, 0.3833], ["H", "4a", 0.4735, 0.3636, 0.9333], ["H", "4a", 0.485, 0.0517, 0.2403], ["O", "4a", 0.3889, 0.2279, 0.7171], ["O", "4a", 0.3875, 0.3469, 0.0672], ["N", "4a", 0.2034, 0.0632, 0.4844], ["N", "4a", 0.2024, 0.3229, 0.481], ["N", "4a", 0.2504, 0.4186, 0.4412], ["N", "4a", 0.2531, 0.0137, 0.9477], ["S", "4a", 0.3977, 0.3653, 0.5807]], "relaxed_in": "r²SCAN+rVV10", "starting_structure": "a measured one from the Crystallography Open Database"}, "values": {"filled_shells": {"C 2p": {"electrons_per_atom": 2.9, "centre_eV": -4.35, "lower_mark_eV": -9.2, "upper_mark_eV": -0.6}, "H 1s": {"electrons_per_atom": 0.7, "centre_eV": -5.54, "lower_mark_eV": -9.6, "upper_mark_eV": -2.4}, "O 2p": {"electrons_per_atom": 4.8, "centre_eV": -3.02, "lower_mark_eV": -6.6, "upper_mark_eV": -1.3}, "N 2p": {"electrons_per_atom": 3.3, "centre_eV": -4.54, "lower_mark_eV": -10.8, "upper_mark_eV": -1.3}, "S 3p": {"electrons_per_atom": 1.7, "centre_eV": -6.7, "lower_mark_eV": -10.1, "upper_mark_eV": -3.8}}, "shares_within_0.3_eV_of_the_valence_band_top_percent": {"C 2p": 98, "N 2p": 1, "O 2p": 1, "the rest": 1}, "shares_within_0.3_eV_of_the_conduction_band_bottom_percent": {"C 2p": 68, "N 2p": 13, "S 3p": 7, "O 2p": 3, "H 1s": 1, "the rest": 9}, "shares_of_the_highest_filled_state_percent": {"C 2p": 98, "N 2p": 1, "the rest": 1}, "shares_of_the_lowest_empty_state_percent": {"C 2p": 72, "N 2p": 9, "S 3p": 6, "O 2p": 3, "the rest": 9}}, "ground_state": {"method": "r²SCAN+rVV10", "program": "our DFT code", "energy_above_hull_meV_per_atom": 304, "magnetic_order": "none"}, "notes_on_the_results": {"notes": ["What a shell has below the lowest energy that is counted, as in the 2s bands of N, O and F, is left out, so its count can be short. That limit may run through a band here, so the marks and centres of N 2p and S 3p may depend on it.", "The remaining notes are on the crystal's structure and ground state.", "Its volume ends 9% smaller than in the measured structure from which it began. The calculation leaves out thermal and zero-point expansion."]}, "run_times": {"this_property": ["Our DFT code, r²SCAN+rVV10 single point with density of states (46 atoms, 75 k-points, 1,008-point k-mesh for the density of states): 3.6 min on 16 vCPUs (AMD EPYC)."]}}